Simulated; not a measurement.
{"formula": "BaNiTeO6", "space_group": "P312", "property": "Pockels effect", "method": {"name": "r²SCAN perturbation theory for χ⁽²⁾ and the Raman tensors, and r²SCAN+U (U = 2.4 eV on Ni) for the Born charges and the vibrations at Γ, in a clamped cell at 0 K and at low optical frequency", "program": "The DFT code, with our own scripts for combining those by Veithen, Gonze and Ghosez's formula", "known_error": "In our tests on ten bulk crystals with gaps over 1.5 eV in r²SCAN, a main entry was typically 16% from the measured one and 0.6 to 1.3 times it, but three or four times off against films of AlN and GaN, and other entries were rougher."}, "notes": ["r is in Voigt's notation, with x along a and z along c. Symmetry gives the entries that aren't listed, and all change sign in the inverted crystal.", "Each largest value is over all polarisations of the light and directions of the field. The field's sense, which isn't given, is the one that makes r positive, and its parts' signs follow that.", "A field E changes the refractive index n by −n³rE/2.", "The values leave out spin–orbit coupling.", "The remaining notes are on the crystal's structure and ground state.", "In a compound of low-spin Fe, Co or Ni without moments, the gap in r²SCAN+U can be too wide as well as too narrow."], "values": {"largest_r_pm_per_V": 1.22, "largest_n3r_pm_per_V": 13.0, "largest_n3r_over_the_permittivity_along_the_field_pm_per_V": 1.11, "of_the_largest_r": {"light_polarised": "at θ = 58° from z and φ = 0° from x", "field": "at θ = 90° from z and φ = 90° from x", "electrons_part_pm_per_V": 1.27, "ions_part_pm_per_V": -0.04, "clamped_permittivity_along_the_field": 11.7, "vibrations_that_give_most": [{"frequency_cm-1": 373, "part_pm_per_V": 0.55, "kinetic_energy": "42% on O, 41% on Ni and 17% on Te"}, {"frequency_cm-1": 517, "part_pm_per_V": -0.43, "kinetic_energy": "68% on O and 31% on Ni"}, {"frequency_cm-1": 93, "part_pm_per_V": -0.18, "kinetic_energy": "67% on Ba, 15% on Te and 12% on O"}]}, "of_the_largest_n3r": {"light_polarised": "at θ = 68° from z and φ = 0° from x", "field": "at θ = 90° from z and φ = 90° from x", "refractive_index": 2.232, "r_pm_per_V": 1.17, "electrons_part_pm_per_V": 1.52, "ions_part_pm_per_V": -0.36, "vibrations_that_give_most": [{"frequency_cm-1": 373, "part_pm_per_V": 0.54, "kinetic_energy": "42% on O, 41% on Ni and 17% on Te"}, {"frequency_cm-1": 517, "part_pm_per_V": -0.51, "kinetic_energy": "68% on O and 31% on Ni"}]}, "r_pm_per_V": {"r41": -0.77, "r22": -0.74}, "electrons_parts_pm_per_V": {"r41": 0.0, "r22": -1.76}, "ions_parts_pm_per_V": {"r41": -0.77, "r22": 1.02}, "refractive_indices_for_light_polarised": {"across c": 2.313, "along c": 1.861}}, "structure": {"cell": {"a": 5.041, "c": 5.86}, "sites": [["Ba", "1a", 0, 0, 0], ["Ni", "1d", "1/3", "2/3", 0.5], ["Te", "1f", "2/3", "1/3", 0.5], ["O", "6l", 0.0077, 0.3851, 0.6831]], "relaxed_in": "r²SCAN+U (U = 2.4 eV on Ni)", "starting_structure": "a calculated one from the Alexandria database"}, "ground_state": {"method": "r²SCAN+U", "program": "dft", "energy_above_hull_meV_per_atom": 14, "magnetic_order": "none"}, "notes_on_the_results": {"notes": ["The electrons' response keeps r²SCAN's own gap, which is about 1.7 eV on its k-mesh, though a mesh can miss the band edges. The cell is clamped, as above its acoustic resonances, so the part that a piezoelectric strain adds is left out.", "The ratio of n³r to the clamped permittivity along the field is largest for about the same light and field as n³r. That permittivity is 11.7.", "The third order and the refractive indices are calculated without the U, so their gap is usually narrower than the ground state's, and the electrons' response may be too large. With the U the electrons' mean linear susceptibility is 3.67, against 3.72 without it, which by Miller's rule would multiply χ⁽²⁾ by about 0.96. The clamped permittivity has the U, and so can be under n². The tests that give the known error had no crystal that needs a U."]}, "run_times": {"this_property": ["r²SCAN DFPT Raman tensors and χ⁽²⁾ with their ground state (9 atoms, 100 k-points, 180-point k-mesh for the density and further k-points of its own for the field's response): 57 s on 16 vCPUs (AMD EPYC).", "r²SCAN+U DFPT Γ-point phonons, permittivity and Born charges with their ground state (9 atoms, 150 k-points, 600-point k-mesh for the field's response in a reduced basis, 1,400-point k-mesh for the sum of the electric susceptibility): 12 min on 4 vCPUs (Intel Xeon 6975P-C).", "Together these used 64 vCPU-minutes."]}}